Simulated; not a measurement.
{"series": "Core levels after adsorption of the disubstituted silanes, SiH2X2, on hydroxylated wurtzite ZnO(0001), with 5.6 bridging OH per nm²", "what_changes": "the group X", "about": "These values are gathered from the members' own records, and the series may have further members that aren't given here. A pair of members is compared in the methods that have both. The methods disagree on it if two put it in opposite orders, each by more than any stated margin, and it's otherwise too close to tell if one is within that margin. Signs are counted likewise. A percentage is null where the mean size is within the margin. Agreement between methods doesn't show that they're right.", "quantities": [{"quantity": "Si 2p3/2 binding energy from the clean face's vacuum level, in eV", "methods_and_checks": ["Plane-wave PAW DFT in VASP 6.6.1, as the difference of total energies with and without a core hole, corrected on a surface for the hole's periodic images. Each functional takes the same structure, which r²SCAN+rVV10 in our DFT code relaxed, mostly from a learned potential's proposal. Each element's binding energies are tied to one measured line, so the functionals' agreement on their size shows little, and it's their changes between members that test them. The runs have a frozen core, and on our test molecules r²SCAN's 2p shifts of Al, Si, P and S were on average 6 to 7% larger than all-electron PySCF's, by up to 0.6 eV, and some metals' were off by as large a share or more. A small shift whose initial- and final-state parts nearly cancel can be off by a larger one. A member with unlike atoms of an element gives the sort that its note names. Unless the quantity names an element, that atom can be of another element from one member to the next, as the one that binds comes first. Outside metals each face has its own zero, its vacuum level, so a change of binding energy between faces includes that of their potentials, and spectra wouldn't show it as it stands. Members can differ in their site and coverage, and their own records have the known errors."], "members": [{"member": "SiH2Cl2", "note": "2p3/2 of Si in SiH2Cl2, bonded to 2 H and 2 Cl, and to O of the surface; its own record has a doubt; its sort is unchecked against measurements", "r²SCAN": 105.31, "HSE06": 105.41, "PBEsol": 105.13}, {"member": "SiH2I2", "note": "2p3/2 of Si in SiH2I2, bonded to 2 H and 2 I, and to O of the surface; its own record has a doubt; its sort is unchecked against measurements", "r²SCAN": 104.73, "HSE06": 104.82, "PBEsol": 104.63}], "agreement": {"margin": 0.1, "all methods": {"on_each_member's_sign": {"agree": 2, "disagree": 0}, "on_each_pair's_order": {"agree": 1, "disagree": 0}}, "HSE06 against r²SCAN": {"on_each_member's_sign": {"agree": 2, "disagree": 0}, "on_each_pair's_order": {"agree": 1, "disagree": 0}, "mean_difference": 0.095, "mean_absolute_difference_as_percent_of_the_mean_size": 0.1, "mean_absolute_difference_in_changes_between_members_as_percent_of_their_mean_size": 1.7}, "PBEsol against r²SCAN": {"on_each_member's_sign": {"agree": 2, "disagree": 0}, "on_each_pair's_order": {"agree": 1, "disagree": 0}, "mean_difference": -0.14, "mean_absolute_difference_as_percent_of_the_mean_size": 0.1, "mean_absolute_difference_in_changes_between_members_as_percent_of_their_mean_size": 13.8}}}, {"quantity": "shift of the named atom's line from the free molecule's, in eV", "methods_and_checks": ["Plane-wave PAW DFT in VASP 6.6.1, as the difference of total energies with and without a core hole, corrected on a surface for the hole's periodic images. Each functional takes the same structure, which r²SCAN+rVV10 in our DFT code relaxed, mostly from a learned potential's proposal. Each element's binding energies are tied to one measured line, so the functionals' agreement on their size shows little, and it's their changes between members that test them. The runs have a frozen core, and on our test molecules r²SCAN's 2p shifts of Al, Si, P and S were on average 6 to 7% larger than all-electron PySCF's, by up to 0.6 eV, and some metals' were off by as large a share or more. A small shift whose initial- and final-state parts nearly cancel can be off by a larger one. A member with unlike atoms of an element gives the sort that its note names. Unless the quantity names an element, that atom can be of another element from one member to the next, as the one that binds comes first. Outside metals each face has its own zero, its vacuum level, so a change of binding energy between faces includes that of their potentials, and spectra wouldn't show it as it stands. Members can differ in their site and coverage, and their own records have the known errors."], "members": [{"member": "SiH2Cl2", "note": "2p3/2 of Si in SiH2Cl2, bonded to 2 H and 2 Cl, and to O of the surface; counted from free SiH2Cl2's Si bonded to 2 H and 2 Cl; its own record has a doubt; its sort is unchecked against measurements", "r²SCAN": -3.54, "HSE06": -3.48, "PBEsol": -3.61}, {"member": "SiH2I2", "note": "2p3/2 of Si in SiH2I2, bonded to 2 H and 2 I, and to O of the surface; counted from free SiH2I2's Si bonded to 2 H and 2 I; its own record has a doubt; its sort is unchecked against measurements", "r²SCAN": -3.3, "HSE06": -3.25, "PBEsol": -3.34}], "agreement": {"margin": 0.1, "all methods": {"on_each_member's_sign": {"agree": 2, "disagree": 0}, "on_each_pair's_order": {"agree": 1, "disagree": 0}}, "HSE06 against r²SCAN": {"on_each_member's_sign": {"agree": 2, "disagree": 0}, "on_each_pair's_order": {"agree": 1, "disagree": 0}, "mean_difference": 0.055, "mean_absolute_difference_as_percent_of_the_mean_size": 1.6, "mean_absolute_difference_in_changes_between_members_as_percent_of_their_mean_size": 4.2}, "PBEsol against r²SCAN": {"on_each_member's_sign": {"agree": 2, "disagree": 0}, "on_each_pair's_order": {"agree": 1, "disagree": 0}, "mean_difference": -0.055, "mean_absolute_difference_as_percent_of_the_mean_size": 1.6, "mean_absolute_difference_in_changes_between_members_as_percent_of_their_mean_size": 12.5}}}, {"quantity": "shift from the substrate's own line, of a surface atom that the species has changed, in eV", "methods_and_checks": ["Plane-wave PAW DFT in VASP 6.6.1, as the difference of total energies with and without a core hole, corrected on a surface for the hole's periodic images. Each functional takes the same structure, which r²SCAN+rVV10 in our DFT code relaxed, mostly from a learned potential's proposal. Each element's binding energies are tied to one measured line, so the functionals' agreement on their size shows little, and it's their changes between members that test them. The runs have a frozen core, and on our test molecules r²SCAN's 2p shifts of Al, Si, P and S were on average 6 to 7% larger than all-electron PySCF's, by up to 0.6 eV, and some metals' were off by as large a share or more. A small shift whose initial- and final-state parts nearly cancel can be off by a larger one. A member with unlike atoms of an element gives the sort that its note names. Unless the quantity names an element, that atom can be of another element from one member to the next, as the one that binds comes first. Outside metals each face has its own zero, its vacuum level, so a change of binding energy between faces includes that of their potentials, and spectra wouldn't show it as it stands. Members can differ in their site and coverage, and their own records have the known errors."], "members": [{"member": "SiH2Cl2", "note": "2p3/2 of surface Zn bonded to 3 O, and to Cl of the species; its own record has a doubt; its sort is unchecked against measurements. Its polar slab has a field that, by a PBEsol test of one ending, lowers the top's lines against the substrate's own by roughly 0.2 eV, which can be most of a shift.", "r²SCAN": 0.45, "HSE06": 0.49, "PBEsol": 0.38}, {"member": "SiH2I2", "note": "1s of surface O bonded to H and Zn, and to Si of the species; its own record has a doubt; its sort is unchecked against measurements. Its polar slab has a field that, by a PBEsol test of one ending, lowers the top's lines against the substrate's own by roughly 0.2 eV, which can be most of a shift.", "r²SCAN": 1.55, "HSE06": 1.64, "PBEsol": 1.32}], "agreement": {"margin": 0.1, "all methods": {"on_each_member's_sign": {"agree": 2, "disagree": 0}, "on_each_pair's_order": {"agree": 1, "disagree": 0}}, "HSE06 against r²SCAN": {"on_each_member's_sign": {"agree": 2, "disagree": 0}, "on_each_pair's_order": {"agree": 1, "disagree": 0}, "mean_difference": 0.065, "mean_absolute_difference_as_percent_of_the_mean_size": 6.5, "mean_absolute_difference_in_changes_between_members_as_percent_of_their_mean_size": 4.5}, "PBEsol against r²SCAN": {"on_each_member's_sign": {"agree": 2, "disagree": 0}, "on_each_pair's_order": {"agree": 1, "disagree": 0}, "mean_difference": -0.15, "mean_absolute_difference_as_percent_of_the_mean_size": 15.0, "mean_absolute_difference_in_changes_between_members_as_percent_of_their_mean_size": 14.5}}}]}